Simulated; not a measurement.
{"formula": "YSc", "space_group": "Pmma", "property": "surface energy and work function", "of": {"face": "(1 0 0)", "termination": "YSc, with YSc at 2.80 Å beneath it as cut"}, "method": {"name": "r²SCAN on a slab", "program": "dft", "known_error": "In our r²SCAN tests on four faces of Fe and Ni, work functions were 0.25 to 1.0 eV too low, and Fe's mean surface energy matched measurement; other magnets' are untested."}, "notes": ["The slab was started in the crystal's magnetic order, and no other was tried at the face.", "The surface stress is rough: in our test on one face of a metal, it went from 0.8 to 1.9 N/m with the mesh and the thickness.", "The moments are sizes, for each element's outermost atoms, however deep those lie. Each is within a sphere whose radius is about 0.4 of its atom's shortest bond, so a change in that bond at the face changes the value by that alone.", "The cut breaks 19.1 Y–Sc (3.44 Å), 4.8 Sc–Sc (3.39 Å) and 4.8 Y–Y (3.50 Å) bonds per nm², for the two new faces together.", "The slab is bare and stoichiometric. A learned potential (PET-OMat) chose its cut and starting positions, from which r²SCAN relaxed it. A reconstruction may have been missed, and no other thickness was tried.", "The remaining notes are on the crystal's structure and ground state.", "r²SCAN can give a metal moments that are too large, or that the real one lacks, and can choose the wrong order."], "caution": "Some of these results are doubtful; see the notes after them.", "structure": {"cell": {"a": 5.593, "b": 3.48, "c": 6.005}, "sites": [["Y", "2e", 0.25, 0, 0.1746], ["Sc", "2f", 0.25, 0.5, 0.6598]], "relaxed_in": "r²SCAN", "starting_structure": "a calculated one from the Alexandria database", "slab": {"atoms": 12, "thickness_A": 16.8, "surface_cell": {"a": 3.48, "b": 6.0, "gamma": 90.0}}}, "values": {"surface_energy_J_per_m2": 1.11, "work_function_eV": 3.59, "tensile_surface_stress_averaged_over_directions_N_per_m": 0.8, "outer_atoms_move_out_from_slab_middle_A": {"Y": 0.01, "Sc": -0.1}, "moment_within_spheres_of_topmost_atoms_μB": {"Y": 0.15, "Sc": 0.25}, "their_moment_within_spheres_in_the_crystal_μB": {"Y": 0.34, "Sc": 0.51}}, "ground_state": {"method": "r²SCAN", "program": "dft", "energy_above_hull_meV_per_atom": 30, "magnetic_order": "ferromagnetic"}, "notes_on_the_results": {"notes": ["Those differ slightly, which adds to the error of any difference between the runs, and can by itself fail a check.", "The remaining notes are on the crystal's structure and ground state.", "An estimate puts this formula's other structure higher. It rests on a stored DFT result in the DFT code's r²SCAN+rVV10, shifted by a fit to the scale of the DFT code's r²SCAN. Only the shift depends on a structure that a learned potential relaxed."]}, "run_times": {"this_property": ["The learned potential PET-OMat, first guess at the structure, which DFT may not use (4 atoms): 9 s on 4 vCPUs (AMD EPYC).", "The learned potential PET-OMat, screening and relaxations of candidate slabs, 3 runs (at most 96 atoms): from 20 s (1 face) to 47 s (12 faces) on 16 vCPUs, summing to 88 s.", "r²SCAN relaxation in a fixed cell, 6 runs (spin-polarised, cell with vacuum): from 35 s (12 atoms, 66 k-points, 4 steps) to 6.4 min (24 atoms, 33 k-points, 6 steps) on 16 vCPUs, summing to 14 min.", "r²SCAN single point, 8 runs (spin-polarised): from 15 s (4 atoms, 1,728 k-points) to 3.2 min (12 atoms, 112 k-points, cell with vacuum) on 16 vCPUs, summing to 10 min.", "r²SCAN single point (24 atoms, 64 k-points, spin-polarised, cell with vacuum): 10 min on 16 vCPUs (AMD EPYC).", "Together these used 9.5 vCPU-hours.", "These runs were for 5 cuts of its faces together."]}}